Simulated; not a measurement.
{"formula": "Ca12MgZn5", "space_group": "Immm", "property": "electric field gradients and quadrupole couplings", "method": {"name": "r²SCAN", "program": "dft", "known_error": "In our tests on 74 crystals, 83 quadrupole couplings of various elements lay typically 10% from the measured ones, and within 25% four times in five, though small ones can be far off."}, "notes": ["The gradients are for atoms at rest. Vzz is the tensor's principal value of largest size. A coupling is the size of eQVzz/h, for the isotope's tabulated quadrupole moment Q (Stone, IAEA, INDC(NDS)-0833, 2021). A site's number counts its element's sites in the structure's order."], "caution": "Some of these results are doubtful; see the notes after them.", "structure": {"cell": {"a": 10.142, "b": 10.338, "c": 11.014}, "sites": [["Ca", "8l", 0, 0.1947, 0.2664], ["Ca", "8m", 0.3017, 0, 0.1749], ["Ca", "8n", 0.2238, 0.3184, 0], ["Mg", "2a", 0, 0, 0], ["Zn", "2c", 0.5, 0.5, 0], ["Zn", "4h", 0, 0.3636, 0.5], ["Zn", "4j", 0.5, 0, 0.3853]], "relaxed_in": "r²SCAN", "starting_structure": "a calculated one from the Alexandria database"}, "values": {"sites": {"Ca1": {"Vzz_1e21_V_per_m2": -1.39, "asymmetry": 0.94, "isotope": "43Ca", "quadrupole_coupling_size_MHz": 1.37, "highest_NQR_line_MHz": 0.266}, "Ca2": {"Vzz_1e21_V_per_m2": 0.49, "asymmetry": 0.46, "isotope": "43Ca", "quadrupole_coupling_size_MHz": 0.479, "highest_NQR_line_MHz": 0.1}, "Ca3": {"Vzz_1e21_V_per_m2": -1.94, "asymmetry": 0.19, "isotope": "43Ca", "quadrupole_coupling_size_MHz": 1.91, "highest_NQR_line_MHz": 0.408}, "Mg": {"Vzz_1e21_V_per_m2": 0.33, "asymmetry": 0.75, "isotope": "25Mg", "quadrupole_coupling_size_MHz": 1.61, "highest_NQR_line_MHz": 0.443}, "Zn1": {"Vzz_1e21_V_per_m2": 2.3, "asymmetry": 0.55, "Vzz_axis": "along b", "isotope": "67Zn", "quadrupole_coupling_size_MHz": 6.8, "highest_NQR_line_MHz": 1.94}, "Zn2": {"Vzz_1e21_V_per_m2": 2.66, "asymmetry": 0.52, "Vzz_axis": "along c", "isotope": "67Zn", "quadrupole_coupling_size_MHz": 7.85, "highest_NQR_line_MHz": 2.25}, "Zn3": {"Vzz_1e21_V_per_m2": -0.73, "asymmetry": 0.99, "isotope": "67Zn", "quadrupole_coupling_size_MHz": 2.14, "highest_NQR_line_MHz": 0.568}}}, "ground_state": {"method": "r²SCAN", "program": "dft", "energy_above_hull_meV_per_atom": 15, "magnetic_order": "none"}, "notes_on_the_results": {"notes": ["At Ca1, Ca2, Ca3 and Mg, a coarser mesh of k-points may change the gradient by up to a quarter, or by 0.04 × 10²¹ V/m² where it is small.", "Where the asymmetry is near 1, Vzz's sign and axis say little."]}, "run_times": {"this_property": ["r²SCAN single point with electric field gradients, 2 runs (18 atoms): 20 s (192 k-points) and 31 s (7×7×7 k-mesh) on 16 vCPUs (AMD EPYC)."]}}